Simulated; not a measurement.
{"formula": "La2Ni3", "space_group": "Cmcm", "property": "orbital make-up of the electronic states", "method": {"name": "r²SCAN, with Löwdin's projections of the states", "program": "our DFT code", "known_error": "In our tests on 61 crystals, our DFT code and VASP agreed within 0.05 eV on a centre and 1 point on a share nine times in ten, but another choice of orbitals often changes a share by 10 to 60% of itself, and typically moves a centre by 0.1 eV, or by 0.3 for an early metal's d and 0.7 for a metal's p."}, "notes": ["Our DFT code projects the states on free atoms' orbitals, made orthogonal by Löwdin's method, and our own script averages over energy, so counts and shares are approximate.", "A shell's centre is the mean energy of the middle 80% of its filled states, over all its element's atoms, and its marks are the means around their 10% and 90% points. Its count includes its share of the bonds, so a formally empty shell has one too.", "Energies are from the Fermi level, and states are counted down to −12 eV, or −17 for La 5d. A shell may have gaps between its marks, so its centre is a mean and needn't be a level. Weight in a distant band can pull a mark far out, and the centre too.", "Densities of states are of both spins, and are converged to about 5%, except beside narrow peaks and in dips. Those at the Fermi level are averaged over about 0.1 eV, so beside a steep edge they take in its tail.", "The rest of the states lies in shells that aren't named, such as most elements' outer s, or in no orbital, as between the atoms. Most metals' empty p shells aren't projected on, so their neighbours' counts and shares take in part of that weight.", "The d shell of La is wide enough to take in part of the neighbours' states, so its weight in the filled states and at the Fermi level can be too high.", "The f shell of La is empty in the free atom, so its count is mixed in from other states, and its weight in the filled states and at the Fermi level depends much on the projection."], "caution": "The crystal's structure or ground state is in some doubt; see the notes after the results.", "structure": {"cell": {"a": 4.022, "b": 25.275, "c": 4.061}, "sites": [["La", "4c", 0, 0.0686, 0.25], ["La", "4c", 0, 0.8017, 0.25], ["Ni", "4c", 0, 0.3838, 0.25], ["Ni", "4c", 0, 0.4766, 0.25], ["Ni", "4c", 0, 0.6691, 0.25]], "relaxed_in": "r²SCAN", "starting_structure": "a calculated one from the Alexandria database"}, "values": {"filled_shells": {"La 5d": {"electrons_per_atom": 2.3, "centre_eV": -2.24, "lower_mark_eV": -4.1, "upper_mark_eV": -0.4}, "La 4f": {"electrons_per_atom": 0.2, "centre_eV": -1.74, "lower_mark_eV": -3.0, "upper_mark_eV": -0.4}, "Ni 3d": {"electrons_per_atom": 8.9, "centre_eV": -1.94, "lower_mark_eV": -2.9, "upper_mark_eV": -0.9}}, "states_at_the_fermi_level_per_eV_per_atom": 0.8, "mean_states_per_eV_per_atom_in_ranges_from_the_fermi_level": {"−1.5 to 0 eV": 1.44, "−0.3 to 0 eV": 0.7, "0 to 0.3 eV": 0.9, "0 to 1.5 eV": 1.01}, "shares_at_the_fermi_level_percent": {"Ni 3d": 45, "La 5d": 36, "La 4f": 3, "the rest": 16}, "states_at_the_fermi_level_per_eV_per_atom_of_its_element": {"La 5d": 0.71, "La 4f": 0.063, "Ni 3d": 0.59}}, "ground_state": {"method": "r²SCAN", "program": "our DFT code", "energy_above_hull_meV_per_atom": 12, "magnetic_order": "antiferromagnetic", "kind_of_order_is_decided_in_this_method": false}, "notes_on_the_results": {"notes": ["Within 1.5 eV of the Fermi level the density of states, per eV and atom and averaged over about 0.1 eV, is highest (2.97) at −1.20 eV. Within 1.5 eV of the Fermi level it is lowest (0.36) at −0.60 eV.", "The remaining notes are on the crystal's structure and ground state.", "Another structure of this formula, a measured one (COD 1540869) in space group Cmce, lies 9 meV per atom below the crystal.", "The magnetic order is undecided, since the lowest states are too close to rank with confidence. DFT often gives a metal weak moments that the real one lacks, so this one's may not be real."]}, "run_times": {"this_property": ["Our DFT code, r²SCAN single point with density of states (20 atoms, 135 k-points, 864-point k-mesh for the density of states, spin-polarised): 5.2 min on 16 vCPUs (Intel Xeon)."]}}